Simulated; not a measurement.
{"formula": "Ra2CmMoO6", "space_group": "I4/mmm", "property": "Bader charges", "method": {"name": "r²SCAN+U (U = 2.7 eV on Mo), with Bader's analysis of the density", "program": "our DFT code", "known_error": "In our tests on over 100 crystals, our DFT code's and VASP's mean charges of an element differed by 0.01 e in the median, and by about 0.3 e at most, in perchlorates, where our DFT code's match a calculation with all the electrons."}, "notes": ["Sites are numbered by element in the order of the structure's list, and are given only where an element's atoms differ by 0.05 e or more.", "A Bader charge is not an oxidation state: in a salt it's usually smaller, and in an alloy it also counts how the atoms share the space.", "Our own script averages the atoms' charges, and gives any maximum of the density on a bond between two like atoms of a non-metal or metalloid to those atoms.", "The values leave out spin–orbit coupling.", "The remaining notes are on the crystal's structure and ground state.", "Nearly all the compounds of Cm and Ra from which the hull is built are copies of like elements' compounds, so a missing competing phase is likelier than usual.", "The gap in r²SCAN+U may be too narrow, but a U on Mo or W can also open a gap in a crystal that is really a metal.", "r²SCAN+U can choose the wrong magnetic order, or give one to a crystal that really has none."], "structure": {"cell": {"a": 6.132, "c": 8.504}, "sites": [["Ra", "4d", 0, 0.5, 0.25], ["Cm", "2a", 0, 0, 0], ["Mo", "2b", 0, 0, 0.5], ["O", "4e", 0, 0, 0.2748], ["O", "8h", 0.2662, 0.2662, 0]], "relaxed_in": "r²SCAN+U (U = 2.7 eV on Mo)", "starting_structure": "a guess, made by putting other elements into another crystal's structure, with its cell estimated from like compounds, by learned potentials and a fit to DFT's volumes"}, "values": {"mean_charges_e": {"Ra": 1.62, "Cm": 2.06, "Mo": 2.64, "O": -1.32}, "charges_of_unlike_sites_e": {"O1": -1.29, "O2": -1.34}, "mean_basin_volumes_Å3": {"Ra": 25.9, "Cm": 16.3, "Mo": 9.3, "O": 13.7}}, "ground_state": {"method": "r²SCAN+U", "program": "our DFT code", "energy_above_hull_meV_per_atom": 0, "magnetic_order": "antiferromagnetic"}, "notes_on_the_results": {"notes": ["The remaining notes are on the crystal's structure and ground state.", "The crystal's relaxation began in space group P-1 with 10 atoms in the primitive cell, and ended within 0.03 Å of the higher symmetry of space group I4/mmm."]}, "run_times": {"this_property": ["Our DFT code, r²SCAN+U single point with Bader charges (20 atoms, 108 k-points, spin-polarised): 55 s on 16 vCPUs (Intel Xeon)."]}}